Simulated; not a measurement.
{"formula": "Co4NiRh", "space_group": "P-1", "property": "electric field gradients and quadrupole couplings", "method": {"name": "r²SCAN", "program": "our DFT code", "known_error": "In our tests on 74 crystals, none a known magnet or with a U, 83 quadrupole couplings lay typically 10% from the measured ones, but small ones can be far off, and in four salts with nearly degenerate d orbitals Fe's Mössbauer splittings were mostly 1.6 to 3 times too large."}, "notes": ["The gradients are for atoms at rest. Vzz is the tensor's principal value of largest size. A coupling is the size of eQVzz/h, for the isotope's tabulated quadrupole moment Q (Stone, IAEA, INDC(NDS)-0833, 2021). A site's number counts its element's sites in the structure's order.", "The gradient at Ni is less sure than the known error says. In our repeats of gradients over 0.3 × 10²¹ V/m² that passed our other checks, our DFT code's and VASP's sizes differed by over a quarter at 17 of 48 sites of Ni and 12 of 44 of Ir, against 4% of all others.", "The gradients are those of the magnetic state, whose order, uneven filling of the orbitals or slight distortion can give a site a gradient or an asymmetry that the structure's symmetry forbids. Where it makes a site's atoms differ, the largest is given. An NQR line leaves out the hyperfine field of that order, which would split it.", "The remaining notes are on the crystal's structure and ground state.", "r²SCAN puts the magnetic metals Cr, Fe and Co too low in energy beside many of their compounds, so one that has been made can seem unstable, most of all where that element is among its competing phases.", "r²SCAN can give a metal moments that are too large, or that the real one lacks, and can choose the wrong order."], "caution": "Some of these results are doubtful; see the notes after them.", "structure": {"cell": {"a": 5.063, "b": 5.111, "c": 5.571, "alpha": 103.23, "beta": 102.92, "gamma": 90.14}, "sites": [["Co", "2i", -0.0002, 0.262, 0.4981], ["Co", "2i", 0.1642, 0.4207, 0.1711], ["Co", "2i", 0.3284, 0.584, 0.8346], ["Co", "2i", 0.4997, 0.7382, 0.499], ["Ni", "2i", 0.1692, 0.9163, 0.1764], ["Rh", "2i", 0.3274, 0.0848, 0.8257]], "relaxed_in": "r²SCAN", "starting_structure": "a calculated one from the Alexandria database"}, "values": {"sites": {"Co1": {"Vzz_1e21_V_per_m2": 1.43, "asymmetry": 0.29, "Vzz_axis": "at 85° to its shortest bond (to Co)", "isotope": "59Co", "quadrupole_coupling_size_MHz": 14.6, "highest_NQR_line_MHz": 3.1}, "Co2": {"Vzz_1e21_V_per_m2": -1.74, "asymmetry": 0.46, "Vzz_axis": "towards a neighbouring Co", "isotope": "59Co", "quadrupole_coupling_size_MHz": 17.7, "highest_NQR_line_MHz": 3.71}, "Co3": {"Vzz_1e21_V_per_m2": -1.05, "asymmetry": 0.89, "Vzz_axis": "at 28° to its shortest bond (to Co)", "isotope": "59Co", "quadrupole_coupling_size_MHz": 10.6, "highest_NQR_line_MHz": 2.08}, "Co4": {"Vzz_1e21_V_per_m2": 1.4, "asymmetry": 0.79, "Vzz_axis": "at 88° to its shortest bond (to Co)", "isotope": "59Co", "quadrupole_coupling_size_MHz": 14.2, "highest_NQR_line_MHz": 2.84}, "Ni": {"Vzz_1e21_V_per_m2": 1.88, "asymmetry": 0.31, "isotope": "61Ni", "quadrupole_coupling_size_MHz": 7.37, "highest_NQR_line_MHz": 3.74}, "Rh": {"Vzz_1e21_V_per_m2": 1.13, "asymmetry": 0.88}}}, "ground_state": {"method": "r²SCAN", "program": "our DFT code", "energy_above_hull_meV_per_atom": 44, "magnetic_order": "ferromagnetic"}, "notes_on_the_results": {"notes": ["At Co3, a coarser mesh of k-points changes the gradient by 6%.", "By Löwdin's projections, Co1's d orbitals hold 7.72 electrons, and dxy + dx²−y² − (dxz + dyz)/2 − dz² is +0.02, with z along the axis of Vzz; Co2's d orbitals hold 7.72 electrons, and dxy + dx²−y² − (dxz + dyz)/2 − dz² is −0.06, with z along the axis of Vzz; Co4's d orbitals hold 7.71 electrons, and dxy + dx²−y² − (dxz + dyz)/2 − dz² is +0.02, with z along the axis of Vzz. These counts move charge from anions to cations, so they compare only between sites with like neighbours, and to about 0.03 electron. A positive imbalance makes Vzz more positive, but uneven p orbitals, which aren't counted, often outweigh it.", "At Ni and Rh, a coarser mesh of k-points may change the gradient by up to a quarter, or by 0.04 × 10²¹ V/m² where it is small.", "Where the asymmetry is near 1, Vzz's sign and axis say little.", "The remaining notes are on the crystal's structure and ground state.", "The ground state leaves out spin–orbit coupling, which is strong on Rh, and can change or remove the moments, and with them the order and any gap."]}, "run_times": {"this_property": ["Our DFT code, r²SCAN single point with electric field gradients, 2 runs (12 atoms, spin-polarised): 6.5 min (1,400 k-points) and 7.5 min (700 k-points) on 16 vCPUs (Intel Xeon).", "Our DFT code, r²SCAN single point (12 atoms, 700 k-points, spin-polarised): 6.3 min on 16 vCPUs (Intel Xeon).", "Together these used 5.4 vCPU-hours."]}}